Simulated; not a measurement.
{"formula": "KH", "space_group": "Fm-3m", "property": "point defect", "of": {"defect": "interstitial Li"}, "method": {"name": "HSE06 supercell at one k-point, with the atoms held where r²SCAN left them after a search in PBEsol, and corrected for its size", "program": "VASP 6.6.1, with our DFT code for the band gap and the permittivities, and pydefect 0.10.1 for the correction", "known_error": "This sort of defect wasn't checked systematically, but donors' levels deeper than 0.1 eV were 0.3 eV from measured ones on average, and anion vacancies' 0.5 eV."}, "notes": ["Charges from +1 to −1 were calculated, in a supercell of 54 atoms whose images lie 12.0 Å apart. There, at one mean-value k-point, away from Γ, VASP relaxed four defect structures with PBEsol, and then, with r²SCAN, the best at each charge that the defect held. A relaxation stops, often at its first step in the second functional, once it is predicted to gain under 4 meV more in the first or 8 meV in the second, and that gain is counted. One that runs out of steps may have up to 50 meV left. The size correction (after Kumagai and Oba) uses a static permittivity of 7.1.", "Only its likeliest places were calculated, so a lower one may have been missed. Only the nearest neighbours are listed, so longer bonds may be left out.", "The remaining notes are on the crystal's structure and ground state.", "The gap in r²SCAN is typically 20 to 30% too narrow, by our tests."], "caution": "Some of these results are doubtful; see the notes after them.", "structure": {"cell": {"a": 5.658}, "sites": [["K", "4a", 0, 0, 0], ["H", "4b", 0.5, 0.5, 0.5]], "relaxed_in": "r²SCAN", "starting_structure": "a measured one from the Crystallography Open Database"}, "values": {"host_band_gap_eV": 4.5, "stable_charges": [1, 0], "transition_levels": [{"charges": "+1/0", "above_valence_band_eV": 4.36, "below_conduction_band_eV": 0.14, "kind": "shallow donor"}]}, "ground_state": {"method": "r²SCAN", "program": "our DFT code", "energy_above_hull_meV_per_atom": 0, "magnetic_order": "none"}, "repeats": [{"of": "the study of a defect in HSE06", "report": ["Our DFT code repeated one HSE06 run for each charge that counts, on the structure that was picked from VASP's runs, with its own PAW files. Counting from the valence-band top, it has (+1/0) shallow, about 0.14 eV from the conduction-band bottom by a hydrogen-like model (shallow, about 0.14 eV from the conduction-band bottom by a hydrogen-like model). VASP's values are in brackets. Any hydrogen-like estimate comes from our DFT code's own mass. The gap, the step from the supercell's k-point to the true valence-band top and the permittivity weren't repeated. Our DFT code's orbitals weren't examined, so VASP's runs decide which states count. A shallow level is a hydrogen-like estimate, and the search for a deeper state wasn't repeated.", "VASP finds no acceptor level, and the states that our DFT code repeated give none.", "The repeat doesn't remove any doubt that the notes give."], "run_times": {"this_calculation": ["Our DFT code, HSE06 single point, 2 runs (1 k-point): 29 s (54 atoms) and 35 s (55 atoms, charged cell) on 16 vCPUs (AMD EPYC).", "pydefect, finite-size charge corrections: 2 s on 4 vCPUs (Intel Xeon).", "Our DFT code, r²SCAN single point with band energies (2 atoms, 7×7×7 k-mesh, bands at 26 k-points): 3 s on 4 vCPUs (Intel Xeon).", "Together these used 17 vCPU-minutes."]}}], "notes_on_the_results": {"notes": ["VASP then ran HSE06 on two of the defect's structures and on the perfect cell, with the atoms held. Those are the states that were stable in r²SCAN or might become so, and the hybrid hasn't tested any other charge. The valence-band top is the perfect cell's highest level, moved by r²SCAN's step from its k-point to the true top, and the gap of 4.5 eV is HSE06's by our DFT code.", "As the Fermi level rises through the gap, the defect's charge goes from +1 to 0. (+1/0) is shallow: no deeper state of its electron was found, and a hydrogen-like model with a calculated band mass of 0.52 free-electron masses binds it by roughly 0.14 eV. No negative state was found to be stable in the gap.", "Counting from the valence-band top, the study from r²SCAN's energies, in the same gap, has (+1/0) shallow, about 0.14 eV from the conduction-band bottom by a hydrogen-like model.", "At a charge of +1, it has 4 H at 1.96 Å.", "In HSE06 some of the charge is in a band at a charge of 0, so that state is left out.", "These further numbers aren't settled. A state at a charge of 0 isn't counted, since some of the charge is in a band. If it is counted, then by HSE06's own states, at +1 and 0, (+1/0) lies 0.24 eV below the conduction-band bottom. The energy of so spread an electron depends on the cell. At its one k-point, the perfect crystal's lowest empty level lies 0.22 eV above the conduction-band bottom, and the electron gains up to 0.11 eV by exchange with itself.", "A shallow level's depth isn't the hybrid's own, since the model takes its mass and permittivity from the study in r²SCAN. HSE06 often makes so wide a gap too narrow, by a few tenths of an eV or, in the widest, by over 2 eV, so levels may lie further from one edge or both than is given, and one just inside the true gap may be missed.", "The remaining notes are on the crystal's structure and ground state.", "Learned potentials relaxed some other structures of this formula and put them higher, and DFT didn't calculate them, so one may still be lower."]}, "run_times": {"this_property": ["Our DFT code, r²SCAN single point, 2 runs (2 atoms): 2 s (9×9×9 k-mesh) and 4 s (6×6×6 k-mesh) on 4 vCPUs.", "Our DFT code, HSE06 single point with band energies (2 atoms, 5×5×5 k-mesh, bands at 1 k-point): 2 s on 16 vCPUs (Intel Xeon).", "Our DFT code, r²SCAN single point with band energies (2 atoms, 7×7×7 k-mesh, bands at 4 k-points): 6 s on 4 vCPUs (Intel Xeon).", "Our DFT code, r²SCAN DFPT Γ-point phonons, permittivity and Born charges with their ground state (2 atoms, 6×6×6 k-mesh, further k-points of its own for the field's response): 10 s on 4 vCPUs (Intel Xeon).", "pydefect, finite-size charge corrections, 5 runs: 2 s each on 4 vCPUs, summing to 10 s.", "Its runs, timed or not, include those on the perfect crystal, and the semilocal search for the defect's structures."]}}